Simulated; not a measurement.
{"material": "amorphous Al₆₁Zr₃₉ oxide", "nominal_atomic_percent": {"Al": 22.63, "O": 62.89, "Zr": 14.47}, "how_its_cells_were_made": "The learned potential PET-MAD-S 1.6 cooled 6 melts of about 97 atoms (starting temperature 3300 to 3900 K) at 72 to 86 K/ps, with its pressure corrected to DFT's, to 45% of their starting temperature, and then to 300 K in a few ps. VASP, in r²SCAN+rVV10 without spin, then relaxed each glass's atoms and volume at 0 K. Springs kept the hot anions from pairing. So fast a quench leaves more disorder than a real glass has, and the composition may really crystallise or unmix.", "cell": "Number 3 of 6. One cell's values scatter about the glass's.", "atoms_in_the_cell": {"Al": 22, "O": 61, "Zr": 14}, "structure": {"method": "A learned potential's quench, last relaxed in r²SCAN+rVV10 by our DFT code.", "cubic_cell_side_angstrom": 10.395, "positions_angstrom": {"Al": [[0.83, 5.59, 2.51], [1.48, 9.41, 9.75], [4.91, 6.53, 8.65], [10.36, 8.36, 7.6], [2.71, 4.69, 9.15], [4.76, 0.59, 2.52], [6.2, 6.09, 4.52], [2.1, 1.66, 9.39], [7.79, 9.58, 8.96], [7.43, 0.85, 1.26], [2.56, 7.1, 0.72], [9.16, 7.51, 3.82], [7.49, 0.78, 4.43], [7.34, 7.99, 1.11], [1.36, 7.12, 5.22], [4.58, 4.17, 6.59], [0.1, 5.2, 7.03], [9.72, 1.3, 7.75], [3.47, 5.22, 4.08], [0.23, 3.76, 9.7], [10.01, 7.86, 0.55], [4.7, 8.42, 2.49]], "O": [[8.8, 5.03, 7.52], [5.57, 7.52, 5.4], [2.32, 4.76, 2.88], [0.62, 7.98, 9.18], [0.42, 2.14, 8.9], [0.97, 9.71, 3.31], [1.73, 1.32, 0.7], [9.38, 2.42, 6.42], [4.34, 4.04, 1.14], [8.25, 3.47, 4.05], [3.65, 7.07, 2.08], [1.59, 4.04, 0.37], [9.27, 0.88, 4.15], [0.89, 6.74, 1.15], [0.42, 6.89, 6.7], [0.11, 9.61, 0.49], [1.05, 4.75, 8.42], [3.85, 1.82, 3.47], [5.83, 4.92, 9.67], [4.96, 9.65, 1.25], [6.27, 9.36, 8.09], [3.45, 3.91, 5.25], [7.87, 6.63, 4.69], [9.33, 8.61, 5.22], [5.66, 7.49, 10.23], [8.65, 8.39, 7.94], [6.75, 3.02, 7.94], [1.38, 1.54, 5.51], [8.99, 1.61, 1.57], [2.82, 8.7, 0.17], [3.25, 2.97, 9.21], [8.17, 0.77, 8.36], [6.23, 7.56, 2.43], [3.92, 5.2, 7.81], [1.12, 2.25, 2.99], [8.46, 7.2, 10.26], [4.27, 1.63, 1.08], [10.02, 4.37, 2.55], [6.59, 6.61, 7.84], [1.85, 8.78, 5.7], [7.07, 9.94, 5.67], [9.04, 4.19, 10.23], [5.25, 0.93, 9.16], [4.31, 0.12, 6.26], [8.91, 8.03, 2.14], [2.56, 0.08, 8.84], [0.11, 10.14, 7.3], [7.22, 5.31, 1.44], [3.02, 6.64, 5.01], [0.49, 4.53, 5.48], [6.85, 2.44, 0.76], [5.09, 5.36, 3.4], [7.53, 9.69, 0.34], [4.52, 2.46, 6.94], [6.71, 1.96, 5.48], [0.38, 6.76, 3.8], [4.27, 9.53, 3.75], [4.07, 8.03, 7.94], [6.62, 0.66, 2.86], [3.44, 6.07, 10.02], [6.04, 4.82, 5.79]], "Zr": [[6.09, 0.98, 7.22], [7.39, 8.08, 6.34], [10.26, 3.0, 4.45], [8.27, 3.71, 1.86], [0.31, 0.63, 2.01], [5.23, 5.8, 1.26], [0.37, 10.17, 5.13], [3.36, 1.8, 5.39], [5.25, 2.82, 10.0], [7.71, 5.57, 9.24], [7.66, 3.62, 6.27], [2.74, 2.87, 1.78], [3.92, 8.59, 5.87], [4.56, 9.43, 9.56]]}}, "density": {"method": "The volume that VASP's r²SCAN+rVV10 gave after the learned potential's quench.", "known_error": "It was 4% from the measured density (root mean square) in 45 oxide glasses and dense films.", "g_per_cm3": 4.21}, "thermal_conductivity": {"method": "Calculated by the harmonic theory of Allen and Feldman, in r²SCAN+rVV10 without spin, by our plane-wave PAW DFT code. That relaxed the cell's atoms again at its volume, to 0.003 eV/Å, and found its force constants by perturbation theory, at 500 eV and Γ. They were interpolated to 4×4×4 wavevectors, with the long-ranged forces of the Born charges. A mode's diffusivity sums its couplings to the others by the heat flux, and we gave that sum's delta function a Gaussian's standard deviation of 1.4 meV, which is four spacings of the lower half of the modes. The modes have Bose–Einstein statistics, and the structure is frozen at every temperature. Anharmonicity, the long free paths of sound waves, any electrons' heat and a film's interfaces are left out.", "known_error": "It usually reads low, and it failed its check on films. For about 55 bulk oxide glasses at room temperature, it gave a median 0.8 of the measured value, and 0.65 to 1.1 for eight in ten. About a quarter of those were measured as diffusivities, which we multiplied by our own heat capacities. For 19 oxide and nitride films the median was 0.8 too, but that range was 0.5 to 1.6, and it predicted the changes between one laboratory's films no better than assuming none. In–Zn and In–Ga–Zn oxides read 0.45 to 0.75, and no oxide of Hf or Zr could be checked. Other temperatures are nearly unchecked, and the cold values can be much lower still, as Si₃N₄'s was at 100 K.", "at_300_k_w_per_m_k": 1.18, "along_x_y_and_z_at_300_k_w_per_m_k": [1.19, 1.2, 1.16], "by_temperature_w_per_m_k": {"100 K": 0.507, "150 K": 0.763, "200 K": 0.95, "250 K": 1.09, "300 K": 1.18, "400 K": 1.31, "500 K": 1.38, "600 K": 1.43}}, "dielectric_response": {"method": "Perturbation theory in r²SCAN+rVV10 by our DFT code, on a shifted 2×2×2 mesh, with the ions' part from the harmonic modes at Γ. One soft mode can dominate that part in a cell.", "known_error": "These weren't themselves checked against measurements. In 356 oxide cells both constants were a median 2% above those of a method in VASP, whose static constant erred by about 25% against measured oxides. That one was 1.6 to 1.8 times too high for five of nine films with much La or Zr, and only 0.4 to 0.6 of the four highest measured constants, those of Nb₂O₅, SrTa₂O₆, LaLuO₃ and a bismuth borate.", "electronic_dielectric_constant": 3.63, "static_dielectric_constant": 15.9, "mean_born_charges_e": {"Al": 2.89, "O": -2.16, "Zr": 4.88}}, "run_times": ["r²SCAN+rVV10 relaxation, perturbation theory with a field and Allen–Feldman sums in our DFT code (97 atoms): 376 s on 16 vCPUs (AMD EPYC)."]}